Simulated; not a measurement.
{"formula": "Ti6AlP2", "space_group": "P-62m", "property": "relaxed structure and formation energy", "method": {"name": "r²SCAN", "program": "dft", "known_error": "On compounds other than oxides and halides in our tests, it missed measured formation enthalpies by 0.06 eV per atom and volumes by 1.6% on average. Its competing phases and elements may have used any of our builds. Put on one zero, their energies agreed within 0.13 meV per atom in nine of ten, but about one magnetic run in fifty ended in another state."}, "notes": ["The hull is built from a list of measured and predicted phases of these elements, in the same method. Most of those were relaxed by a learned potential and then loosely by DFT, which in a few left the potential's cell as it was.", "In our tests the cohesive energies of 22 transition metals missed by 0.4 eV per atom on average, and a compound carries its elements' errors in proportion.", "The states at the Fermi level are averaged over about 0.1 eV.", "A label such as Ti1 counts that element's sites, in the structure's order.", "The formation energy is relative to ω-Ti (lower in r²SCAN than its usual form), fcc Al and black P (measured enthalpies usually start from red P or else from white P, which lies higher).", "Our list of phases has no other structure of this formula, so none was compared."], "values": {"formation_energy_eV_per_atom": -0.81, "energy_above_hull_meV_per_atom": 89, "cohesive_energy_eV_per_atom": 5.08, "band_gap_eV": 0.0, "states_at_fermi_level_per_eV_per_atom": 0.37, "unenhanced_sommerfeld_coefficient_mJ_per_K2_per_mol_of_atoms": 0.87, "density_g_per_cm3": 4.48, "volume_Å3_per_atom": 15.49, "magnetic_order": "none", "dimensions_of_bonding": 3, "is_polar": false, "nearest_neighbours_Å": {"Ti–Al": 2.51, "Ti–P": 2.51}, "neighbours": {"Ti1": "4 P at 2.69 Å, 1 Al at 2.80 Å and 6 Ti (2 at 2.80 and 4 at 3.03 Å)", "Ti2": "2 Al at 2.51 Å, 2 P at 2.51 Å and 8 Ti (2 at 2.80, 4 at 3.03 and 2 at 3.07 Å)", "Al": "9 Ti (6 at 2.51 and 3 at 2.80 Å) [tricapped trigonal prism]", "P": "9 Ti (3 at 2.51 and 6 at 2.69 Å)"}, "shortest_distances_of_other_pairs_Å": {"Al–Al": 3.55}, "lowest_mixture_of_other_formulas": [{"formula": "Ti3P", "space_group": "P4_2/n", "share_of_atoms": 0.444, "formation_energy_eV_per_atom": -0.927, "structure_is_from": "the Materials Project"}, {"formula": "Ti2P", "space_group": "Pnma", "share_of_atoms": 0.333, "formation_energy_eV_per_atom": -1.165, "structure_is_from": "OQMD"}, {"formula": "TiAl", "space_group": "P4/mmm", "share_of_atoms": 0.222, "formation_energy_eV_per_atom": -0.444, "structure_is_from": "the Materials Project"}], "energy_above_that_mixture_meV_per_atom": 89}, "structure": {"cell": {"a": 6.736, "c": 3.548}, "sites": [["Ti", "3f", 0.4151, 0, 0], ["Ti", "3g", 0.7365, 0, 0.5], ["Al", "1a", 0, 0, 0], ["P", "2d", "1/3", "2/3", 0.5]], "relaxed_in": "r²SCAN", "before_relaxation": {"source": "a guess, made by putting other elements into a known structure and scaling its cell", "space_group": "P-62m", "cell": {"a": 6.847, "c": 3.497}, "sites": [["Ti", "3f", 0.3952, 0, 0], ["Ti", "3g", 0.7659, 0, 0.5], ["Al", "1a", 0, 0, 0], ["P", "2d", "1/3", "2/3", 0.5]]}}, "notes_on_the_results": {"notes": ["DFT reaches this structure both by itself and after a learned potential has taken the relaxation's first steps. No distortion of lower symmetry was looked for, except any that an order of spins or orbitals brings, so the crystal may be unstable against one.", "Through its 4 P, Ti1 shares edges with 8 Ti, and corners with 16 Ti (Ti–P–Ti 71 to 139°). Through its 2 P, Ti2 shares edges with 2 Ti, and corners with 12 Ti (Ti–P–Ti 71 to 139°). That count leaves out Al.", "No lower state came from starting with parallel or opposed spins."]}, "run_times": {"relaxation_and_ground_state": ["The learned potential PET-MAD, first guess at the structure, which DFT may not use (9 atoms): 14 s on 4 vCPUs (AMD EPYC).", "r²SCAN single point, 10 runs: from 8 s (9 atoms, 270 k-points, light settings) to 29 s (18 atoms, 135 k-points, spin-polarised, light settings) on 4 vCPUs (AMD EPYC), summing to 2.8 min.", "r²SCAN single point, 3 runs (18 atoms, 180 k-points, spin-polarised, light settings): 21 to 27 s each on 16 vCPUs (AMD EPYC), summing to 71 s.", "r²SCAN relaxation, 2 runs (9 atoms): 19 s (128 k-points, 7 steps) and 29 s (396 k-points, 8 steps) on 4 vCPUs (AMD EPYC).", "r²SCAN single point with band energies (9 atoms, 396 k-points, bands at 158 k-points): 8 s on 16 vCPUs (AMD EPYC).", "Together these used 36 vCPU-minutes."]}}